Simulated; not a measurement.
{"material": "monolayer BiOCl on 1T-TaS₂", "family": "contacts to monolayer semiconductors", "design": {"channel": "BiOCl", "contact": "1T-TaS2", "face": null}, "system": "monolayer BiOCl on 1T-TaS₂", "channel": "BiOCl", "contact": "1T-TaS₂", "contact_structure": "1T", "contact_face": "(0001)", "method": "One unstrained sheet on a slab of the contact, relaxed in r²SCAN+rVV10 by our DFT code, with 0.1 eV of Gaussian smearing, from a structure that the learned potential PET-MAD had chosen and relaxed. The Fermi level and the electrostatic potential are from r²SCAN+rVV10 single points in our DFT code. The work of separation is from r²SCAN+rVV10 single points on the whole and its two parts, in our DFT code. The free sheet's HSE06 band edges, from our DFT code, with spin–orbit shifts from HSE06 runs with and without the coupling in our DFT code, are placed by the electrostatic potential at the sheet's innermost atoms. The values are the cells' weighted mean. The contact's top face has distorted and its underside hasn't, so the change in the vacuum level is counted from that top face, with the sheet removed and the contact's atoms left in place. That face's work function is from a single point on each bare slab, in r²SCAN+rVV10 in our DFT code, and wasn't checked against experiment. The check against measurements used spin–orbit shifts from r²SCAN+rVV10 in VASP, and wasn't repeated with the shifts that are used here.", "check_against_measurements": {"summary": "Against published spectra of 18 monolayers on clean conductors (such as those of Bruix et al.), hole barriers were 0.20 eV off (root mean square, and 0.64 at worst), and the change from one channel to another 0.13 eV off, while three monolayer transistors' electron barriers (Xing et al. and Liu et al.) were 0.16 to 0.63 eV under the calculated ones. The change from one contact to another is much less sure: in those spectra it was 0.23 eV off, no better than predicting no change (0.20), and in devices, mostly of thicker flakes that were calculated as one sheet, it was 0.34 eV off against 0.42, a gain that rests on one laboratory's series, with only 5 of 14 large calculated changes measured at half their size or more. One more measured contact gave no result, as its relaxation didn't settle. A later comparison, with one spectrum each of MoSSe, WSSe, PtTe₂, phosphorene, arsenene and PbI₂ (such as that of Sakano et al.), was worse: their hole barriers were 0.38 eV off (0.73 for phosphorene), and a change of channel 0.41 eV, against 0.73 for predicting none. Beyond those, only the dichalcogenides of Mo and W, PtSe₂, InSe and GaSe were compared. The other properties, the metallic compounds and most of the other contacts weren't.", "properties": {"electron barrier": {"bar": "missed, with an error of 0.23 eV in a change of contact in spectra, against 0.20 for predicting no change, though it met the bar in devices and, over all the spectra, for a change of channel", "least_change_taken_as_resolved": "0.45 eV"}, "hole barrier": {"bar": "missed, with an error of 0.23 eV in a change of contact in spectra, against 0.20 for predicting no change, though it met the bar in devices and, over all the spectra, for a change of channel", "least_change_taken_as_resolved": "0.45 eV"}}, "failed": {"a barrier's change between two contacts, against spectra": "an error in a change of 0.23 eV, against a bar of 0.40 and 0.20 for predicting no change, though it beat that against devices"}}, "limits": "This is an ideal, clean and static contact to an undoped sheet, unlike a metal that is evaporated straight onto one. The free sheet's edges are moved rigidly, which leaves out the contact's screening of the gap and the mixing of their states. Barriers read from transistors can be far lower. Only pure Fe, Co and Ni have spin, and no charge density wave is looked for, though a contact's free top layer can relax into one. The sheet can shift one thin slab's work function by up to about 0.3 eV.", "definitions": "The electron barrier is the sheet's conduction edge less the Fermi level, and the hole barrier the Fermi level less its valence edge. The spacing is between the two facing planes of atoms. The work of separation parts the two without letting either relax.", "free_sheet": {"structure": "matlockite type", "lattice_A": [3.851, 3.851], "ionisation_energy_eV": 8.152, "electron_affinity_eV": 4.731}, "values": {"electron_barrier_eV": 0.528, "hole_barrier_eV": 2.893, "work_function_of_slab_underside_eV": 5.195, "work_function_of_bare_top_face_eV": 5.308, "vacuum_level_change_on_adding_sheet_eV": -0.022, "rigid_work_of_separation_J_per_m2": 0.232, "spacing_between_outer_planes_A": 3.192}, "cells": [{"contact_thickness": "2 layers", "contact_strains": [0.0236, -0.0151], "area_A2": 148.34, "weight": 0.842, "values": {"electron_barrier_eV": 0.519, "hole_barrier_eV": 2.902, "work_function_of_slab_underside_eV": 5.194, "work_function_of_bare_top_face_eV": 5.297, "vacuum_level_change_on_adding_sheet_eV": -0.02, "rigid_work_of_separation_J_per_m2": 0.23, "spacing_between_outer_planes_A": 3.192}, "largest_force_eV_per_A": 0.018, "structure_from_learned_potential": {"cell_A": [[3.851, 11.554, 0.0], [-11.554, 3.851, 0.0], [0.0, 0.0, 31.713]], "symbols": ["Bi", "Cl", "Bi", "O", "O", "Cl", "Bi", "Cl", "Bi", "O", "O", "Cl", "Bi", "Cl", "Bi", "O", "O", "Cl", "Bi", "Cl", "Bi", "O", "O", "Cl", "Bi", "Cl", "Bi", "O", "O", "Cl", "Bi", "Cl", "Bi", "O", "O", "Cl", "Bi", "Cl", "Bi", "O", "O", "Cl", "Bi", "Cl", "Bi", "O", "O", "Cl", "Bi", "Cl", "Bi", "O", "O", "Cl", "Bi", "Cl", "Bi", "O", "O", "Cl", "S", "S", "S", "S", "S", "S", "S", "S", "S", "S", "S", "S", "S", "S", "S", "Ta", "Ta", "Ta", "Ta", "Ta", "Ta", "Ta", "Ta", "Ta", "Ta", "Ta", "Ta", "Ta", "Ta", "Ta", "S", "S", "S", "S", "S", "S", "S", "S", "S", "S", "S", "S", "S", "S", "S", "S", "S", "S", "S", "S", "S", "S", "S", "S", "S", "S", "S", "S", "S", "S", "Ta", "Ta", "Ta", "Ta", "Ta", "Ta", "Ta", "Ta", "Ta", "Ta", "Ta", "Ta", "Ta", "Ta", "Ta", "S", "S", "S", "S", "S", "S", "S", "S", "S", "S", "S", "S", "S", "S", "S"], "positions_A": [[-16.417, 13.755, 23.316], [-14.492, 15.675, 24.708], [-14.497, 15.674, 20.776], [-16.419, 15.675, 22.043], [-14.494, 13.75, 22.04], [-16.412, 13.731, 19.39], [-16.42, 17.602, 23.311], [-14.493, 19.526, 24.712], [-14.493, 19.525, 20.78], [-16.419, 19.53, 22.045], [-14.493, 17.603, 22.039], [-16.419, 17.606, 19.397], [-16.422, 21.45, 23.318], [-14.493, 23.38, 24.713], [-14.497, 23.378, 20.797], [-16.421, 23.382, 22.05], [-14.493, 21.454, 22.048], [-16.422, 21.479, 19.394], [-12.566, 13.75, 23.305], [-10.643, 15.675, 24.706], [-10.646, 15.674, 20.762], [-12.568, 15.675, 22.032], [-10.644, 13.752, 22.031], [-12.578, 13.748, 19.356], [-12.565, 17.599, 23.307], [-10.642, 19.524, 24.708], [-10.647, 19.534, 20.778], [-12.569, 19.528, 22.04], [-10.645, 17.6, 22.033], [-12.578, 17.6, 19.36], [-12.567, 21.454, 23.318], [-10.64, 23.378, 24.71], [-10.647, 23.381, 20.777], [-12.567, 23.377, 22.048], [-10.644, 21.453, 22.042], [-12.564, 21.434, 19.367], [-8.719, 9.902, 23.319], [-6.79, 11.827, 24.711], [-6.798, 11.824, 20.78], [-8.718, 11.825, 22.04], [-6.792, 9.902, 22.048], [-8.716, 9.922, 19.37], [-8.722, 13.754, 23.308], [-6.792, 15.676, 24.708], [-6.793, 15.675, 20.781], [-8.72, 15.676, 22.035], [-6.793, 13.751, 22.041], [-8.712, 13.752, 19.367], [-8.722, 17.601, 23.308], [-6.792, 19.529, 24.711], [-6.792, 19.524, 20.782], [-8.717, 19.528, 22.041], [-6.791, 17.604, 22.044], [-8.713, 17.596, 19.381], [-8.718, 21.454, 23.312], [-6.791, 23.382, 24.708], [-6.794, 23.371, 20.773], [-8.718, 23.378, 22.038], [-6.79, 21.456, 22.042], [-8.714, 21.452, 19.369], [0.748, 10.125, 16.275], [0.478, 6.722, 16.246], [0.222, 3.405, 16.331], [-0.039, 0.13, 16.307], [-1.999, 11.919, 16.225], [-2.328, 8.552, 16.24], [-2.583, 5.226, 16.299], [-2.814, 1.909, 16.349], [-4.906, 13.664, 16.059], [-5.197, 10.345, 16.094], [-5.437, 7.048, 16.149], [-5.606, 3.714, 16.189], [-8.028, 12.191, 16.16], [-8.257, 8.833, 16.107], [-8.472, 5.458, 16.112], [-1.159, 10.106, 14.722], [-1.491, 6.771, 14.711], [-1.721, 3.488, 14.751], [1.849, 11.814, 14.746], [-3.843, 11.774, 14.73], [-4.173, 8.56, 14.677], [-4.364, 5.41, 14.704], [-4.566, 1.976, 14.718], [-7.029, 13.962, 14.662], [-7.243, 10.565, 14.597], [-7.429, 7.102, 14.652], [-7.489, 3.648, 14.72], [1.368, 8.386, 14.742], [1.144, 4.901, 14.715], [-10.596, 5.568, 14.712], [-0.403, 8.408, 13.138], [-0.651, 5.07, 13.146], [-0.894, 1.768, 13.168], [2.635, 9.975, 13.228], [-3.115, 10.183, 13.13], [-3.389, 6.897, 13.088], [-3.658, 3.594, 13.186], [-0.077, 11.772, 13.204], [-5.977, 12.083, 13.264], [-6.266, 8.716, 13.218], [-6.481, 5.348, 13.23], [-2.836, 13.525, 13.232], [-9.187, 10.487, 13.227], [-9.381, 7.141, 13.191], [-9.574, 3.837, 13.237], [0.77, 10.014, 10.015], [0.514, 6.676, 10.015], [0.257, 3.338, 10.015], [0.0, 0.0, 10.015], [-2.054, 11.811, 10.015], [-2.311, 8.473, 10.015], [-2.568, 5.135, 10.015], [-2.824, 1.797, 10.015], [-4.878, 13.608, 10.015], [-5.135, 10.271, 10.015], [-5.392, 6.933, 10.015], [-5.649, 3.595, 10.015], [-7.96, 12.068, 10.015], [-8.216, 8.73, 10.015], [-8.473, 5.392, 10.015], [-1.198, 10.099, 8.511], [-1.455, 6.762, 8.511], [-1.712, 3.424, 8.511], [1.883, 11.64, 8.511], [-4.023, 11.897, 8.511], [-4.279, 8.559, 8.511], [-4.536, 5.221, 8.511], [-4.793, 1.883, 8.511], [-6.847, 13.694, 8.511], [-7.104, 10.356, 8.511], [-7.361, 7.018, 8.511], [-7.617, 3.68, 8.511], [1.626, 8.302, 8.511], [1.369, 4.964, 8.511], [-10.442, 5.478, 8.511], [-0.342, 8.388, 7.0], [-0.599, 5.05, 7.0], [-0.856, 1.712, 7.0], [2.739, 9.928, 7.0], [-3.167, 10.185, 7.0], [-3.424, 6.847, 7.0], [-3.68, 3.509, 7.0], [-0.086, 11.726, 7.0], [-5.991, 11.982, 7.0], [-6.248, 8.644, 7.0], [-6.505, 5.306, 7.0], [-2.91, 13.523, 7.0], [-9.072, 10.442, 7.0], [-9.329, 7.104, 7.0], [-9.586, 3.766, 7.0]]}, "structure_after_dft": {"cell_A": [[3.851, 11.554, 0.0], [-11.554, 3.851, 0.0], [0.0, 0.0, 31.713]], "symbols": ["Bi", "Cl", "Bi", "O", "O", "Cl", "Bi", "Cl", "Bi", "O", "O", "Cl", "Bi", "Cl", "Bi", "O", "O", "Cl", "Bi", "Cl", "Bi", "O", "O", "Cl", "Bi", "Cl", "Bi", "O", "O", "Cl", "Bi", "Cl", "Bi", "O", "O", "Cl", "Bi", "Cl", "Bi", "O", "O", "Cl", "Bi", "Cl", "Bi", "O", "O", "Cl", "Bi", "Cl", "Bi", "O", "O", "Cl", "Bi", "Cl", "Bi", "O", "O", "Cl", "S", "S", "S", "S", "S", "S", "S", "S", "S", "S", "S", "S", "S", "S", "S", "Ta", "Ta", "Ta", "Ta", "Ta", "Ta", "Ta", "Ta", "Ta", "Ta", "Ta", "Ta", "Ta", "Ta", "Ta", "S", "S", "S", "S", "S", "S", "S", "S", "S", "S", "S", "S", "S", "S", "S", "S", "S", "S", "S", "S", "S", "S", "S", "S", "S", "S", "S", "S", "S", "S", "Ta", "Ta", "Ta", "Ta", "Ta", "Ta", "Ta", "Ta", "Ta", "Ta", "Ta", "Ta", "Ta", "Ta", "Ta", "S", "S", "S", "S", "S", "S", "S", "S", "S", "S", "S", "S", "S", "S", "S"], "positions_A": [[-16.436, 13.744, 23.244], [-14.512, 15.667, 24.63], [-14.508, 15.667, 20.714], [-16.437, 15.668, 21.981], [-14.51, 13.74, 21.98], [-16.419, 13.722, 19.357], [-16.437, 17.595, 23.244], [-14.512, 19.521, 24.63], [-14.507, 19.516, 20.716], [-16.438, 19.522, 21.98], [-14.51, 17.595, 21.981], [-16.434, 17.598, 19.362], [-16.438, 21.445, 23.244], [-14.512, 23.373, 24.63], [-14.511, 23.37, 20.717], [-16.437, 23.375, 21.977], [-14.51, 21.448, 21.978], [-16.448, 21.47, 19.344], [-12.584, 13.741, 23.243], [-10.659, 15.668, 24.631], [-10.66, 15.669, 20.707], [-12.586, 15.667, 21.978], [-10.661, 13.744, 21.974], [-12.602, 13.738, 19.333], [-12.583, 17.593, 23.244], [-10.659, 19.517, 24.631], [-10.661, 19.523, 20.707], [-12.586, 19.519, 21.978], [-10.661, 17.592, 21.976], [-12.597, 17.595, 19.338], [-12.584, 21.446, 23.245], [-10.66, 23.369, 24.631], [-10.657, 23.372, 20.71], [-12.586, 23.368, 21.979], [-10.659, 21.441, 21.978], [-12.574, 21.422, 19.336], [-8.736, 9.891, 23.243], [-6.809, 11.817, 24.629], [-6.812, 11.82, 20.716], [-8.734, 11.819, 21.976], [-6.809, 9.891, 21.977], [-8.745, 9.917, 19.337], [-8.737, 13.744, 23.243], [-6.809, 15.67, 24.629], [-6.811, 15.671, 20.712], [-8.735, 15.669, 21.975], [-6.811, 13.743, 21.978], [-8.738, 13.749, 19.332], [-8.736, 17.596, 23.241], [-6.808, 19.522, 24.63], [-6.81, 19.521, 20.709], [-8.734, 19.521, 21.977], [-6.809, 17.596, 21.978], [-8.729, 17.589, 19.346], [-8.734, 21.446, 23.243], [-6.807, 23.373, 24.63], [-6.808, 23.37, 20.707], [-8.734, 23.37, 21.977], [-6.809, 21.449, 21.976], [-8.736, 21.441, 19.32], [0.703, 10.191, 16.267], [0.529, 6.769, 16.115], [0.188, 3.398, 16.222], [-0.058, 0.161, 16.244], [-2.042, 11.926, 16.222], [-2.326, 8.539, 16.111], [-2.638, 5.229, 16.123], [-2.889, 1.932, 16.328], [-4.926, 13.674, 16.023], [-5.214, 10.414, 16.075], [-5.473, 7.126, 16.123], [-5.654, 3.731, 16.102], [-8.028, 12.256, 16.135], [-8.24, 8.879, 16.095], [-8.478, 5.451, 16.038], [-1.149, 10.194, 14.656], [-1.359, 6.68, 14.658], [-1.834, 3.339, 14.666], [1.773, 11.855, 14.67], [-3.824, 11.838, 14.658], [-4.217, 8.761, 14.619], [-4.621, 5.531, 14.612], [-4.634, 1.938, 14.651], [-7.004, 14.003, 14.604], [-7.247, 10.684, 14.529], [-7.528, 7.153, 14.586], [-7.53, 3.568, 14.622], [1.452, 8.604, 14.655], [1.308, 4.815, 14.687], [-10.526, 5.5, 14.638], [-0.405, 8.426, 13.128], [-0.628, 5.024, 13.13], [-0.885, 1.765, 13.092], [2.662, 10.056, 13.116], [-3.104, 10.218, 13.038], [-3.401, 6.942, 13.122], [-3.714, 3.619, 13.162], [-0.088, 11.787, 13.085], [-5.978, 12.126, 13.179], [-6.287, 8.778, 13.187], [-6.529, 5.378, 13.133], [-2.838, 13.528, 13.093], [-9.182, 10.534, 13.206], [-9.38, 7.114, 13.046], [-9.559, 3.848, 13.11], [0.77, 10.014, 10.18], [0.514, 6.676, 10.18], [0.257, 3.338, 10.18], [0.0, 0.0, 10.18], [-2.054, 11.811, 10.18], [-2.311, 8.473, 10.18], [-2.568, 5.135, 10.18], [-2.824, 1.797, 10.18], [-4.878, 13.608, 10.18], [-5.135, 10.271, 10.18], [-5.392, 6.933, 10.18], [-5.649, 3.595, 10.18], [-7.96, 12.068, 10.18], [-8.216, 8.73, 10.18], [-8.473, 5.392, 10.18], [-1.198, 10.099, 8.669], [-1.455, 6.762, 8.669], [-1.712, 3.424, 8.669], [1.883, 11.64, 8.669], [-4.023, 11.897, 8.669], [-4.279, 8.559, 8.669], [-4.536, 5.221, 8.669], [-4.793, 1.883, 8.669], [-6.847, 13.694, 8.669], [-7.104, 10.356, 8.669], [-7.361, 7.018, 8.669], [-7.617, 3.68, 8.669], [1.626, 8.302, 8.669], [1.369, 4.964, 8.669], [-10.442, 5.478, 8.669], [-0.342, 8.388, 7.153], [-0.599, 5.05, 7.153], [-0.856, 1.712, 7.153], [2.739, 9.928, 7.153], [-3.167, 10.185, 7.153], [-3.424, 6.847, 7.153], [-3.68, 3.509, 7.153], [-0.086, 11.726, 7.153], [-5.991, 11.982, 7.153], [-6.248, 8.644, 7.153], [-6.505, 5.306, 7.153], [-2.91, 13.523, 7.153], [-9.072, 10.442, 7.153], [-9.329, 7.104, 7.153], [-9.586, 3.766, 7.153]]}}, {"contact_thickness": "2 layers", "contact_strains": [-0.0121, -0.0332], "area_A2": 178.01, "weight": 0.158, "values": {"electron_barrier_eV": 0.576, "hole_barrier_eV": 2.845, "work_function_of_slab_underside_eV": 5.205, "work_function_of_bare_top_face_eV": 5.37, "vacuum_level_change_on_adding_sheet_eV": -0.033, "rigid_work_of_separation_J_per_m2": 0.24, "spacing_between_outer_planes_A": 3.191}, "largest_force_eV_per_A": 0.034, "structure_from_learned_potential": {"cell_A": [[3.851, 7.703, 0.0], [-19.257, 7.703, 0.0], [0.0, 0.0, 31.89]], "symbols": ["Bi", "Cl", "Bi", "O", "O", "Cl", "Bi", "Cl", "Bi", "O", "O", "Cl", "Bi", "Cl", "Bi", "O", "O", "Cl", "Bi", "Cl", "Bi", "O", "O", "Cl", "Bi", "Cl", "Bi", "O", "O", "Cl", "Bi", "Cl", "Bi", "O", "O", "Cl", "Bi", "Cl", "Bi", "O", "O", "Cl", "Bi", "Cl", "Bi", "O", "O", "Cl", "Bi", "Cl", "Bi", "O", "O", "Cl", "Bi", "Cl", "Bi", "O", "O", "Cl", "Bi", "Cl", "Bi", "O", "O", "Cl", "Bi", "Cl", "Bi", "O", "O", "Cl", "S", "S", "S", "S", "S", "S", "S", "S", "S", "S", "S", "S", "S", "S", "S", "S", "S", "S", "S", "Ta", "Ta", "Ta", "Ta", "Ta", "Ta", "Ta", "Ta", "Ta", "Ta", "Ta", "Ta", "Ta", "Ta", "Ta", "Ta", "Ta", "Ta", "Ta", "S", "S", "S", "S", "S", "S", "S", "S", "S", "S", "S", "S", "S", "S", "S", "S", "S", "S", "S", "S", "S", "S", "S", "S", "S", "S", "S", "S", "S", "S", "S", "S", "S", "S", "S", "S", "S", "S", "Ta", "Ta", "Ta", "Ta", "Ta", "Ta", "Ta", "Ta", "Ta", "Ta", "Ta", "Ta", "Ta", "Ta", "Ta", "Ta", "Ta", "Ta", "Ta", "S", "S", "S", "S", "S", "S", "S", "S", "S", "S", "S", "S", "S", "S", "S", "S", "S", "S", "S"], "positions_A": [[-26.988, 18.148, 23.476], [-25.065, 20.077, 24.875], [-25.059, 20.064, 20.948], [-26.982, 20.071, 22.197], [-25.056, 18.149, 22.213], [-26.968, 18.168, 19.537], [-26.99, 22.001, 23.462], [-25.066, 23.927, 24.866], [-25.054, 23.917, 20.936], [-26.985, 23.921, 22.183], [-25.056, 21.999, 22.203], [-26.974, 21.986, 19.535], [-23.133, 18.147, 23.491], [-21.211, 20.072, 24.89], [-21.206, 20.06, 20.96], [-23.13, 20.072, 22.219], [-21.205, 18.145, 22.225], [-23.101, 18.144, 19.57], [-23.136, 21.997, 23.484], [-21.213, 23.928, 24.884], [-21.203, 23.912, 20.96], [-23.13, 23.925, 22.209], [-21.203, 21.999, 22.221], [-23.109, 22.027, 19.562], [-19.278, 14.284, 23.481], [-17.342, 16.205, 24.874], [-17.367, 16.223, 20.945], [-19.283, 16.215, 22.219], [-17.358, 14.285, 22.199], [-19.319, 14.285, 19.555], [-19.279, 18.139, 23.493], [-17.345, 20.06, 24.884], [-17.365, 20.074, 20.952], [-19.282, 20.068, 22.226], [-17.361, 18.137, 22.213], [-19.299, 18.147, 19.557], [-19.28, 21.994, 23.497], [-17.352, 23.917, 24.889], [-17.361, 23.918, 20.956], [-19.279, 23.919, 22.226], [-17.359, 21.992, 22.222], [-19.265, 21.991, 19.543], [-15.428, 14.288, 23.462], [-13.497, 16.21, 24.855], [-13.51, 16.215, 20.926], [-15.432, 16.211, 22.194], [-13.506, 14.29, 22.182], [-15.446, 14.258, 19.52], [-15.427, 18.139, 23.47], [-13.494, 20.058, 24.864], [-13.506, 20.071, 20.933], [-15.431, 20.065, 22.207], [-13.504, 18.138, 22.189], [-15.465, 18.116, 19.562], [-11.583, 10.442, 23.453], [-9.659, 12.371, 24.858], [-9.65, 12.358, 20.923], [-11.578, 12.365, 22.18], [-9.65, 10.443, 22.193], [-11.565, 10.433, 19.511], [-11.575, 14.29, 23.45], [-9.655, 16.218, 24.854], [-9.653, 16.214, 20.909], [-11.578, 16.215, 22.176], [-9.651, 14.294, 22.18], [-11.579, 14.295, 19.515], [-11.575, 18.137, 23.453], [-9.65, 20.065, 24.852], [-9.657, 20.07, 20.916], [-11.579, 20.065, 22.184], [-9.652, 18.141, 22.176], [-11.58, 18.148, 19.514], [0.77, 6.49, 16.316], [0.406, 3.173, 16.319], [-0.037, -0.027, 16.299], [-1.838, 8.472, 16.359], [-2.28, 5.191, 16.434], [-2.638, 1.996, 16.432], [-4.488, 10.497, 16.278], [-4.975, 7.274, 16.361], [-5.286, 4.015, 16.454], [-7.55, 9.316, 16.322], [-7.924, 6.004, 16.304], [-10.147, 11.32, 16.37], [-10.566, 8.036, 16.434], [-10.979, 4.825, 16.386], [-12.802, 13.321, 16.343], [-13.235, 10.076, 16.449], [-13.606, 6.871, 16.479], [-15.917, 12.14, 16.373], [-16.234, 8.865, 16.446], [-1.209, 6.602, 14.837], [-1.51, 3.481, 14.809], [1.896, 8.11, 14.777], [-3.692, 8.601, 14.85], [-4.151, 5.519, 14.847], [-4.448, 2.38, 14.845], [-6.386, 10.887, 14.777], [-6.942, 7.59, 14.796], [-7.006, 4.238, 14.802], [-9.533, 9.482, 14.83], [-9.849, 6.332, 14.804], [-12.035, 11.418, 14.876], [-12.453, 8.346, 14.854], [-12.875, 5.271, 14.849], [-14.697, 13.528, 14.857], [-15.093, 10.377, 14.863], [-15.386, 7.2, 14.86], [1.364, 4.747, 14.801], [-17.972, 9.092, 14.808], [-0.387, 4.99, 13.194], [-0.692, 1.737, 13.26], [2.689, 6.206, 13.319], [-2.998, 6.989, 13.227], [-3.378, 3.795, 13.242], [0.019, 8.225, 13.313], [-5.62, 9.033, 13.317], [-6.037, 5.816, 13.278], [-6.397, 2.495, 13.3], [-8.71, 7.834, 13.204], [-9.017, 4.571, 13.272], [-11.317, 9.833, 13.228], [-11.708, 6.617, 13.241], [-8.292, 11.083, 13.334], [-13.909, 11.858, 13.304], [-14.328, 8.653, 13.272], [-10.907, 13.07, 13.344], [-16.97, 10.678, 13.294], [-17.336, 7.36, 13.306], [0.811, 6.487, 10.104], [0.405, 3.243, 10.104], [0.0, 0.0, 10.104], [-1.824, 8.514, 10.104], [-2.23, 5.27, 10.104], [-2.635, 2.027, 10.104], [-4.46, 10.541, 10.104], [-4.865, 7.298, 10.104], [-5.27, 4.054, 10.104], [-7.5, 9.325, 10.104], [-7.906, 6.081, 10.104], [-10.135, 11.352, 10.104], [-10.541, 8.108, 10.104], [-10.946, 4.865, 10.104], [-12.771, 13.379, 10.104], [-13.176, 10.135, 10.104], [-13.582, 6.892, 10.104], [-15.811, 12.162, 10.104], [-16.217, 8.919, 10.104], [-1.081, 6.757, 8.557], [-1.486, 3.514, 8.557], [1.96, 7.973, 8.557], [-3.716, 8.784, 8.557], [-4.122, 5.541, 8.557], [-4.527, 2.297, 8.557], [-6.352, 10.811, 8.557], [-6.757, 7.568, 8.557], [-7.162, 4.324, 8.557], [-9.392, 9.595, 8.557], [-9.798, 6.352, 8.557], [-12.027, 11.622, 8.557], [-12.433, 8.379, 8.557], [-12.838, 5.135, 8.557], [-14.663, 13.649, 8.557], [-15.068, 10.406, 8.557], [-15.473, 7.162, 8.557], [1.554, 4.73, 8.557], [-18.109, 9.19, 8.557], [-0.338, 5.0, 7.0], [-0.743, 1.757, 7.0], [2.703, 6.216, 7.0], [-2.973, 7.027, 7.0], [-3.378, 3.784, 7.0], [0.068, 8.244, 7.0], [-5.608, 9.054, 7.0], [-6.014, 5.811, 7.0], [-6.419, 2.568, 7.0], [-8.649, 7.838, 7.0], [-9.054, 4.595, 7.0], [-11.284, 9.865, 7.0], [-11.69, 6.622, 7.0], [-8.244, 11.081, 7.0], [-13.919, 11.892, 7.0], [-14.325, 8.649, 7.0], [-10.879, 13.108, 7.0], [-16.96, 10.676, 7.0], [-17.365, 7.433, 7.0]]}, "structure_after_dft": {"cell_A": [[3.851, 7.703, 0.0], [-19.257, 7.703, 0.0], [0.0, 0.0, 31.89]], "symbols": ["Bi", "Cl", "Bi", "O", "O", "Cl", "Bi", "Cl", "Bi", "O", "O", "Cl", "Bi", "Cl", "Bi", "O", "O", "Cl", "Bi", "Cl", "Bi", "O", "O", "Cl", "Bi", "Cl", "Bi", "O", "O", "Cl", "Bi", "Cl", "Bi", "O", "O", "Cl", "Bi", "Cl", "Bi", "O", "O", "Cl", "Bi", "Cl", "Bi", "O", "O", "Cl", "Bi", "Cl", "Bi", "O", "O", "Cl", "Bi", "Cl", "Bi", "O", "O", "Cl", "Bi", "Cl", "Bi", "O", "O", "Cl", "Bi", "Cl", "Bi", "O", "O", "Cl", "S", "S", "S", "S", "S", "S", "S", "S", "S", "S", "S", "S", "S", "S", "S", "S", "S", "S", "S", "Ta", "Ta", "Ta", "Ta", "Ta", "Ta", "Ta", "Ta", "Ta", "Ta", "Ta", "Ta", "Ta", "Ta", "Ta", "Ta", "Ta", "Ta", "Ta", "S", "S", "S", "S", "S", "S", "S", "S", "S", "S", "S", "S", "S", "S", "S", "S", "S", "S", "S", "S", "S", "S", "S", "S", "S", "S", "S", "S", "S", "S", "S", "S", "S", "S", "S", "S", "S", "S", "Ta", "Ta", "Ta", "Ta", "Ta", "Ta", "Ta", "Ta", "Ta", "Ta", "Ta", "Ta", "Ta", "Ta", "Ta", "Ta", "Ta", "Ta", "Ta", "S", "S", "S", "S", "S", "S", "S", "S", "S", "S", "S", "S", "S", "S", "S", "S", "S", "S", "S"], "positions_A": [[-27.002, 18.151, 23.399], [-25.079, 20.082, 24.788], [-25.072, 20.073, 20.874], [-26.998, 20.076, 22.128], [-25.072, 18.153, 22.139], [-26.996, 18.17, 19.489], [-27.002, 22.004, 23.391], [-25.08, 23.931, 24.781], [-25.07, 23.926, 20.863], [-26.999, 23.926, 22.121], [-25.072, 22.003, 22.132], [-26.999, 21.992, 19.491], [-23.148, 18.151, 23.411], [-21.227, 20.077, 24.798], [-21.219, 20.067, 20.879], [-23.147, 20.077, 22.143], [-21.223, 18.149, 22.15], [-23.123, 18.151, 19.511], [-23.148, 22.002, 23.404], [-21.229, 23.932, 24.794], [-21.217, 23.922, 20.88], [-23.146, 23.93, 22.135], [-21.22, 22.004, 22.144], [-23.134, 22.025, 19.505], [-19.298, 14.288, 23.404], [-17.363, 16.209, 24.787], [-17.379, 16.224, 20.871], [-19.299, 16.217, 22.147], [-17.375, 14.286, 22.131], [-19.335, 14.292, 19.513], [-19.297, 18.143, 23.411], [-17.365, 20.063, 24.794], [-17.378, 20.076, 20.872], [-19.299, 20.072, 22.149], [-17.376, 18.139, 22.14], [-19.318, 18.144, 19.522], [-19.297, 21.998, 23.413], [-17.37, 23.922, 24.797], [-17.373, 23.924, 20.878], [-19.298, 23.925, 22.15], [-17.375, 21.993, 22.148], [-19.287, 21.997, 19.503], [-15.445, 14.29, 23.39], [-13.517, 16.214, 24.774], [-13.523, 16.216, 20.855], [-15.448, 16.214, 22.125], [-13.522, 14.292, 22.117], [-15.457, 14.271, 19.479], [-15.446, 18.141, 23.395], [-13.514, 20.061, 24.779], [-13.522, 20.072, 20.864], [-15.449, 20.067, 22.135], [-13.522, 18.14, 22.121], [-15.477, 18.126, 19.503], [-11.596, 10.447, 23.385], [-9.674, 12.375, 24.776], [-9.663, 12.369, 20.854], [-11.595, 12.369, 22.118], [-9.666, 10.447, 22.126], [-11.584, 10.44, 19.479], [-11.594, 14.292, 23.383], [-9.672, 16.222, 24.773], [-9.667, 16.219, 20.85], [-11.596, 16.219, 22.114], [-9.668, 14.297, 22.121], [-11.591, 14.302, 19.475], [-11.594, 18.14, 23.385], [-9.668, 20.069, 24.772], [-9.671, 20.07, 20.85], [-11.596, 20.067, 22.118], [-9.669, 18.145, 22.117], [-11.587, 18.149, 19.472], [0.809, 6.482, 16.278], [0.398, 3.185, 16.216], [-0.009, -0.044, 16.185], [-1.772, 8.481, 16.295], [-2.235, 5.225, 16.474], [-2.617, 2.033, 16.388], [-4.458, 10.482, 16.169], [-4.895, 7.258, 16.253], [-5.245, 4.039, 16.421], [-7.534, 9.308, 16.243], [-7.915, 6.019, 16.194], [-10.129, 11.312, 16.317], [-10.582, 8.059, 16.416], [-10.966, 4.841, 16.349], [-12.742, 13.351, 16.242], [-13.171, 10.099, 16.362], [-13.571, 6.876, 16.398], [-15.864, 12.101, 16.244], [-16.206, 8.882, 16.329], [-1.186, 6.577, 14.792], [-1.589, 3.564, 14.745], [1.841, 8.118, 14.723], [-3.575, 8.592, 14.766], [-4.013, 5.448, 14.774], [-4.428, 2.411, 14.751], [-6.398, 10.938, 14.713], [-6.841, 7.601, 14.732], [-6.946, 4.227, 14.756], [-9.569, 9.458, 14.767], [-9.92, 6.379, 14.754], [-11.991, 11.516, 14.763], [-12.43, 8.352, 14.767], [-12.903, 5.182, 14.776], [-14.63, 13.468, 14.762], [-14.937, 10.326, 14.746], [-15.293, 7.228, 14.747], [1.353, 4.768, 14.713], [-17.98, 9.09, 14.72], [-0.38, 4.977, 13.097], [-0.719, 1.758, 13.233], [2.699, 6.222, 13.28], [-2.966, 6.952, 13.129], [-3.369, 3.763, 13.081], [0.008, 8.222, 13.248], [-5.582, 9.05, 13.274], [-5.975, 5.801, 13.237], [-6.381, 2.505, 13.2], [-8.67, 7.817, 13.173], [-9.009, 4.606, 13.239], [-11.303, 9.826, 13.142], [-11.714, 6.597, 13.178], [-8.297, 11.057, 13.265], [-13.887, 11.846, 13.155], [-14.268, 8.632, 13.114], [-10.888, 13.08, 13.213], [-16.933, 10.673, 13.253], [-17.308, 7.37, 13.225], [0.811, 6.487, 10.272], [0.405, 3.243, 10.272], [0.0, 0.0, 10.272], [-1.824, 8.514, 10.272], [-2.23, 5.27, 10.272], [-2.635, 2.027, 10.272], [-4.46, 10.541, 10.272], [-4.865, 7.298, 10.272], [-5.27, 4.054, 10.272], [-7.5, 9.325, 10.272], [-7.906, 6.081, 10.272], [-10.135, 11.352, 10.272], [-10.541, 8.108, 10.272], [-10.946, 4.865, 10.272], [-12.771, 13.379, 10.272], [-13.176, 10.135, 10.272], [-13.582, 6.892, 10.272], [-15.811, 12.162, 10.272], [-16.217, 8.919, 10.272], [-1.081, 6.757, 8.723], [-1.486, 3.514, 8.723], [1.96, 7.973, 8.723], [-3.716, 8.784, 8.723], [-4.122, 5.541, 8.723], [-4.527, 2.297, 8.723], [-6.352, 10.811, 8.723], [-6.757, 7.568, 8.723], [-7.162, 4.324, 8.723], [-9.392, 9.595, 8.723], [-9.798, 6.352, 8.723], [-12.027, 11.622, 8.723], [-12.433, 8.379, 8.723], [-12.838, 5.135, 8.723], [-14.663, 13.649, 8.723], [-15.068, 10.406, 8.723], [-15.473, 7.162, 8.723], [1.554, 4.73, 8.723], [-18.109, 9.19, 8.723], [-0.338, 5.0, 7.168], [-0.743, 1.757, 7.168], [2.703, 6.216, 7.168], [-2.973, 7.027, 7.168], [-3.378, 3.784, 7.168], [0.068, 8.244, 7.168], [-5.608, 9.054, 7.168], [-6.014, 5.811, 7.168], [-6.419, 2.568, 7.168], [-8.649, 7.838, 7.168], [-9.054, 4.595, 7.168], [-11.284, 9.865, 7.168], [-11.69, 6.622, 7.168], [-8.244, 11.081, 7.168], [-13.919, 11.892, 7.168], [-14.325, 8.649, 7.168], [-10.879, 13.108, 7.168], [-16.96, 10.676, 7.168], [-17.365, 7.433, 7.168]]}}], "notes_on_the_results": {"notes": ["in the first cell, the contact's top layer has distorted, by up to 0.28 Å, as in a charge density wave that fits this cell or by the sheet's pull, while the slab's bottom was held flat, so the barriers include any change that this makes in the contact", "in the second cell, the contact's top layer has distorted, by up to 0.22 Å, as in a charge density wave that fits this cell or by the sheet's pull, while the slab's bottom was held flat, so the barriers include any change that this makes in the contact"]}, "run_times": ["starting structure from the learned potential PET-MAD, 2 runs (150 to 186 atoms): 177 to 202 s each on 16 vCPUs (AMD EPYC).", "r²SCAN+rVV10 relaxation in our DFT code, 2 runs (150 to 186 atoms): 1,372 to 1,425 s each on 60 vCPUs (AMD EPYC).", "r²SCAN+rVV10 single point in our DFT code, 2 runs (150 to 186 atoms): 189 to 208 s each on 60 vCPUs (AMD EPYC).", "r²SCAN+rVV10 single points on the whole and its two parts in our DFT code, 2 runs (150 to 186 atoms): 207 to 386 s each on 60 vCPUs (AMD EPYC).", "single point in r²SCAN+rVV10, in our DFT code (90 atoms): 171 s on 16 vCPUs (Intel Xeon).", "single point in r²SCAN+rVV10, in our DFT code (114 atoms): 114 s on 32 vCPUs (Intel Xeon).", "HSE06 run on the free sheet of BiOCl for its spin–orbit shifts, without the coupling, started from r²SCAN, in our DFT code (6 atoms): 737 s on 16 vCPUs (Intel Xeon).", "HSE06 run on the free sheet of BiOCl for its spin–orbit shifts, with the coupling, started from r²SCAN, in our DFT code (6 atoms): 1,462 s on 16 vCPUs (Intel Xeon)."]}